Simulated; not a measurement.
{"material": "TiAl(101) on Si₂N₂O(110) (sinoite structure)", "family": "metal films on ceramics with which they would react", "design": {"metal": "TiAl(101)", "substrate": "Si2N2O(110)"}, "interface": "TiAl(101) on Si₂N₂O(110) (sinoite structure)", "metal_structure": "L1₀", "model": "A clean film on a clean face, at 0 K. It is strained to a common cell with at least six of its atoms to a layer, and never to a smaller one or a multiple of that, even where the two lattices match, so it usually meets the face at many different sites. The work of adhesion is the work to part them, or twice the metal's surface energy if that is less. The contact angle follows from it by the Young–Dupré equation.", "method": "r²SCAN+rVV10 with PAW at 450 eV, in the DFT code. The learned potential PET-MAD searched for the face's reconstruction and the film's placing, and DFT relaxed the lowest that it found, with the ceramic's lower half held and the film's outer layers rigid. There is no dipole correction. Each material's crystal and surface energy, and an insulator's band edges, were calculated once beforehand, and aren't among this design's timed runs.", "check_against_measurements": {"summary": "This method failed its check. On 45 pairs that would react, changes in the work of adhesion were 1.3 J/m² from those of liquid drops, mostly read at second hand, where 0.45 was allowed and predicting none gives 0.94. Under half of the large changes had the right sign. The drops' works were divided by 0.78, for temperature. A real drop lies on the products of its reaction, while this film lies on the unreacted crystal. The angle was not scored, and the height and any barrier are unchecked.", "properties": {}}, "warnings": ["The film is perfectly ordered, and none of its elements is let gather at a face. Its contact angle is only formal."], "work_of_adhesion_J_per_m2": 2.32, "work_to_part_J_per_m2": 2.32, "work_to_part_before_sides_relax_J_per_m2": 3.54, "work_to_part_by_PET_MAD_J_per_m2": 1.99, "contact_angle_degrees": 82, "metal_surface_energy_J_per_m2": 2.05, "ceramic_surface_energy_mean_of_both_faces_J_per_m2": 2.17, "first_layer_above_highest_ceramic_atom_angstrom": 1.94, "first_layer_to_nearest_ceramic_atom": {"Al–N": {"least_angstrom": 3.28, "mean_angstrom": 3.58}, "Al–Si": {"least_angstrom": 3.03, "mean_angstrom": 3.37}, "Al–O": {"least_angstrom": 2.87, "mean_angstrom": 3.23}, "Ti–N": {"least_angstrom": 1.92, "mean_angstrom": 2.41}, "Ti–Si": {"least_angstrom": 2.44, "mean_angstrom": 2.59}, "Ti–O": {"least_angstrom": 3.58, "mean_angstrom": 3.69}}, "in_the_top_angstrom_of_a_cell_of_the_bare_face": "1 N, 1 Si and 1 O", "area_angstrom2": 101.0, "film_principal_strains": [0.0566, -0.0134], "angle_as_laid_between_film_shortest_in_plane_bond_and_face_shortest_repeat_degrees": 0.0, "k_mesh": [5, 2, 1], "electron_barrier_with_HSE06_edges_eV": 3.99, "ceramic_HSE06_gap_on_its_mesh_eV": 6.68, "barrier_range_over_the_middle_atoms_eV": 0.45, "barrier_definition": "The bulk's HSE06 conduction edge, lined up on the electrostatic potential at the slab's middle atoms, less the slab's r²SCAN+rVV10 Fermi level. The range is the span of those atoms' line-ups. That span is between single sites of a thin, relaxed slab, and isn't the mean's error. In 173 test designs the innermost atoms alone moved the mean by at most about 0.25 eV.", "bulk_HSE06_and_r2SCAN_edges_seconds_on_16_CPUs": 11, "crystals": ["Si₂N₂O is indexed in Cmc21, with a = 8.867 Å, b = 5.481 Å, c = 4.845 Å, as DFT relaxed it. It started from the Crystallography Open Database's entry 2000185, which PET-MAD relaxed first.", "TiAl is indexed in P4/mmm, with a = 2.806 Å, c = 4.057 Å, as DFT relaxed it. It started from the Materials Project's entry mp-1953, which PET-MAD relaxed first."], "structure_relaxed_by_PET_MAD": {"cell_angstrom": [[0.0, 5.212, 0.0], [-19.38, 0.0, 0.0], [0.0, 0.0, 27.923]], "elements": ["N", "N", "N", "N", "Si", "Si", "Si", "Si", "O", "O", "O", "O", "N", "N", "N", "N", "Si", "Si", "Si", "Si", "Si", "Si", "Si", "Si", "N", "N", "N", "N", "O", "O", "O", "O", "Si", "Si", "Si", "Si", "N", "N", "N", "N", "N", "N", "N", "N", "Si", "Si", "Si", "Si", "O", "O", "O", "O", "N", "N", "N", "N", "Si", "Si", "Si", "Si", "Si", "Si", "Si", "Si", "N", "N", "N", "N", "O", "O", "O", "O", "Si", "Si", "Si", "Si", "N", "N", "N", "N", "Ti", "Ti", "Ti", "Ti", "Ti", "Ti", "Ti", "Al", "Al", "Al", "Al", "Al", "Al", "Al", "Ti", "Ti", "Ti", "Ti", "Ti", "Ti", "Ti", "Al", "Al", "Al", "Al", "Al", "Al", "Al", "Ti", "Ti", "Ti", "Ti", "Ti", "Ti", "Ti", "Al", "Al", "Al", "Al", "Al", "Al", "Al", "Ti", "Ti", "Ti", "Ti", "Ti", "Ti", "Ti", "Al", "Al", "Al", "Al", "Al", "Al", "Al"], "positions_angstrom": [[-13.801, 3.495, 5.5], [-8.956, 3.495, 5.5], [-4.111, 3.495, 5.5], [-18.646, 3.495, 5.5], [-12.298, 3.856, 5.913], [-7.454, 3.856, 5.913], [-2.609, 3.856, 5.913], [-17.144, 3.856, 5.913], [-11.716, 0.126, 6.029], [-6.872, 0.126, 6.029], [-2.027, 0.126, 6.029], [-16.561, 0.126, 6.029], [-11.35, 2.692, 6.653], [-6.505, 2.692, 6.653], [-1.66, 2.692, 6.653], [-16.195, 2.692, 6.653], [-9.655, 2.925, 6.9], [-4.81, 2.925, 6.9], [-19.345, 2.925, 6.9], [-14.5, 2.925, 6.9], [-12.105, 1.242, 7.186], [-7.26, 1.242, 7.186], [-2.415, 1.242, 7.186], [-16.95, 1.242, 7.186], [-13.785, 1.427, 7.472], [-8.94, 1.427, 7.472], [-4.095, 1.427, 7.472], [-18.63, 1.427, 7.472], [-14.313, 4.005, 8.137], [-9.468, 4.005, 8.137], [-4.623, 4.005, 8.137], [-19.158, 4.005, 8.137], [-9.692, 0.339, 8.589], [-4.847, 0.339, 8.589], [-0.002, 0.339, 8.589], [-14.537, 0.339, 8.589], [-11.368, 0.718, 8.65], [-6.523, 0.718, 8.65], [-1.678, 0.718, 8.65], [-16.212, 0.718, 8.65], [-13.774, 0.523, 10.126], [-8.948, 0.555, 10.116], [-4.105, 0.502, 10.138], [-18.621, 0.486, 10.137], [-12.096, 0.878, 10.217], [-7.278, 0.93, 10.171], [-2.431, 0.867, 10.209], [-16.94, 0.826, 10.229], [-11.766, 2.334, 10.871], [-7.009, 2.474, 10.577], [-2.223, 2.373, 10.778], [-16.664, 2.278, 10.914], [-11.355, 4.974, 11.298], [-6.549, 5.059, 11.295], [-1.675, 4.957, 11.292], [-16.164, 4.891, 11.273], [-9.69, 5.23, 11.566], [-4.872, 5.262, 11.619], [-19.377, 5.177, 11.598], [-14.498, 5.149, 11.57], [-12.007, 3.53, 11.958], [-7.306, 3.574, 11.732], [-2.474, 3.536, 11.897], [-16.896, 3.496, 11.98], [-13.709, 3.723, 12.135], [-8.984, 3.75, 12.021], [-4.148, 3.815, 12.214], [-18.582, 3.764, 12.208], [-14.267, 1.082, 12.711], [-9.416, 1.149, 12.707], [-4.616, 1.216, 12.73], [-19.135, 1.134, 12.71], [-9.576, 2.68, 13.255], [-4.963, 2.714, 13.32], [-0.008, 2.648, 13.276], [-14.444, 2.613, 13.238], [-11.277, 3.164, 13.524], [-6.661, 3.027, 13.202], [-1.675, 3.097, 13.348], [-16.094, 3.151, 13.492], [-20.934, 8.485, 15.246], [-23.682, 8.554, 15.733], [-26.421, 8.45, 15.051], [-29.258, 8.542, 15.598], [-31.957, 8.451, 15.176], [-34.845, 8.517, 15.398], [-37.569, 8.509, 15.524], [-19.538, 5.865, 15.533], [-22.329, 5.921, 15.591], [-25.08, 5.85, 15.559], [-27.885, 5.883, 15.51], [-30.641, 5.907, 15.622], [-33.401, 5.869, 15.491], [-36.189, 5.914, 15.633], [-20.931, 4.828, 17.824], [-23.712, 4.91, 17.874], [-26.495, 4.796, 17.795], [-29.258, 4.895, 17.842], [-32.028, 4.814, 17.777], [-34.778, 4.871, 17.822], [-37.551, 4.854, 17.836], [-19.555, 7.447, 17.775], [-22.286, 7.468, 17.829], [-25.132, 7.444, 17.794], [-27.853, 7.447, 17.766], [-30.662, 7.48, 17.783], [-33.394, 7.45, 17.731], [-36.162, 7.486, 17.803], [-20.942, 6.482, 20.115], [-23.71, 6.482, 20.115], [-26.479, 6.482, 20.115], [-29.247, 6.482, 20.115], [-32.016, 6.482, 20.115], [-34.784, 6.482, 20.115], [-37.553, 6.482, 20.115], [-19.557, 9.088, 20.115], [-22.326, 9.088, 20.115], [-25.094, 9.088, 20.115], [-27.863, 9.088, 20.115], [-30.632, 9.088, 20.115], [-33.4, 9.088, 20.115], [-36.169, 9.088, 20.115], [-20.942, 8.168, 22.423], [-23.71, 8.168, 22.423], [-26.479, 8.168, 22.423], [-29.247, 8.168, 22.423], [-32.016, 8.168, 22.423], [-34.784, 8.168, 22.423], [-37.553, 8.168, 22.423], [-19.557, 5.562, 22.423], [-22.326, 5.562, 22.423], [-25.094, 5.562, 22.423], [-27.863, 5.562, 22.423], [-30.632, 5.562, 22.423], [-33.4, 5.562, 22.423], [-36.169, 5.562, 22.423]]}, "structure_relaxed_by_DFT": {"cell_angstrom": [[0.0, 5.212, 0.0], [-19.38, 0.0, 0.0], [0.0, 0.0, 27.923]], "elements": ["N", "N", "N", "N", "Si", "Si", "Si", "Si", "O", "O", "O", "O", "N", "N", "N", "N", "Si", "Si", "Si", "Si", "Si", "Si", "Si", "Si", "N", "N", "N", "N", "O", "O", "O", "O", "Si", "Si", "Si", "Si", "N", "N", "N", "N", "N", "N", "N", "N", "Si", "Si", "Si", "Si", "O", "O", "O", "O", "N", "N", "N", "N", "Si", "Si", "Si", "Si", "Si", "Si", "Si", "Si", "N", "N", "N", "N", "O", "O", "O", "O", "Si", "Si", "Si", "Si", "N", "N", "N", "N", "Ti", "Ti", "Ti", "Ti", "Ti", "Ti", "Ti", "Al", "Al", "Al", "Al", "Al", "Al", "Al", "Ti", "Ti", "Ti", "Ti", "Ti", "Ti", "Ti", "Al", "Al", "Al", "Al", "Al", "Al", "Al", "Ti", "Ti", "Ti", "Ti", "Ti", "Ti", "Ti", "Al", "Al", "Al", "Al", "Al", "Al", "Al", "Ti", "Ti", "Ti", "Ti", "Ti", "Ti", "Ti", "Al", "Al", "Al", "Al", "Al", "Al", "Al"], "positions_angstrom": [[-13.801, 3.495, 5.5], [-8.956, 3.495, 5.5], [-4.111, 3.495, 5.5], [-18.646, 3.495, 5.5], [-12.298, 3.856, 5.913], [-7.454, 3.856, 5.913], [-2.609, 3.856, 5.913], [-17.144, 3.856, 5.913], [-11.716, 0.126, 6.029], [-6.872, 0.126, 6.029], [-2.027, 0.126, 6.029], [-16.561, 0.126, 6.029], [-11.35, 2.692, 6.653], [-6.505, 2.692, 6.653], [-1.66, 2.692, 6.653], [-16.195, 2.692, 6.653], [-9.655, 2.925, 6.9], [-4.81, 2.925, 6.9], [-19.345, 2.925, 6.9], [-14.5, 2.925, 6.9], [-12.105, 1.242, 7.186], [-7.26, 1.242, 7.186], [-2.415, 1.242, 7.186], [-16.95, 1.242, 7.186], [-13.785, 1.427, 7.472], [-8.94, 1.427, 7.472], [-4.095, 1.427, 7.472], [-18.63, 1.427, 7.472], [-14.313, 4.005, 8.137], [-9.468, 4.005, 8.137], [-4.623, 4.005, 8.137], [-19.158, 4.005, 8.137], [-9.692, 0.339, 8.589], [-4.847, 0.339, 8.589], [-0.002, 0.339, 8.589], [-14.537, 0.339, 8.589], [-11.368, 0.718, 8.65], [-6.523, 0.718, 8.65], [-1.678, 0.718, 8.65], [-16.212, 0.718, 8.65], [-13.775, 0.534, 10.12], [-8.95, 0.572, 10.109], [-4.107, 0.511, 10.131], [-18.623, 0.498, 10.129], [-12.1, 0.898, 10.222], [-7.279, 0.955, 10.17], [-2.435, 0.883, 10.208], [-16.943, 0.846, 10.23], [-11.765, 2.358, 10.868], [-7.007, 2.503, 10.562], [-2.218, 2.392, 10.763], [-16.652, 2.306, 10.885], [-11.359, 4.998, 11.308], [-6.551, 5.084, 11.292], [-1.683, 4.97, 11.282], [-16.172, 4.916, 11.28], [-9.69, 5.258, 11.564], [-4.87, 5.272, 11.614], [-19.384, 5.183, 11.586], [-14.504, 5.175, 11.571], [-12.018, 3.551, 11.96], [-7.31, 3.599, 11.722], [-2.478, 3.55, 11.886], [-16.909, 3.51, 11.966], [-13.72, 3.746, 12.13], [-8.987, 3.775, 12.004], [-4.151, 3.823, 12.204], [-18.598, 3.762, 12.171], [-14.254, 1.118, 12.692], [-9.402, 1.184, 12.688], [-4.611, 1.232, 12.706], [-19.142, 1.141, 12.691], [-9.547, 2.714, 13.258], [-4.978, 2.722, 13.318], [-0.015, 2.657, 13.265], [-14.473, 2.645, 13.238], [-11.278, 3.184, 13.533], [-6.666, 3.055, 13.187], [-1.678, 3.121, 13.334], [-16.127, 3.153, 13.479], [-20.918, 8.431, 15.253], [-23.663, 8.494, 15.74], [-26.441, 8.393, 15.059], [-29.28, 8.47, 15.614], [-31.958, 8.355, 15.123], [-34.855, 8.449, 15.425], [-37.556, 8.412, 15.518], [-19.516, 5.868, 15.542], [-22.305, 5.904, 15.588], [-25.08, 5.855, 15.551], [-27.888, 5.856, 15.498], [-30.65, 5.881, 15.632], [-33.4, 5.838, 15.512], [-36.168, 5.862, 15.629], [-20.924, 4.787, 17.811], [-23.711, 4.924, 17.857], [-26.486, 4.756, 17.778], [-29.24, 4.907, 17.843], [-32.016, 4.742, 17.775], [-34.773, 4.827, 17.835], [-37.549, 4.824, 17.829], [-19.549, 7.422, 17.775], [-22.273, 7.441, 17.826], [-25.129, 7.425, 17.792], [-27.844, 7.42, 17.761], [-30.661, 7.446, 17.794], [-33.385, 7.41, 17.73], [-36.156, 7.445, 17.802], [-20.937, 6.478, 20.093], [-23.706, 6.478, 20.093], [-26.474, 6.478, 20.093], [-29.243, 6.478, 20.093], [-32.011, 6.478, 20.093], [-34.78, 6.478, 20.093], [-37.548, 6.478, 20.093], [-19.553, 9.084, 20.093], [-22.321, 9.084, 20.093], [-25.09, 9.084, 20.093], [-27.858, 9.084, 20.093], [-30.627, 9.084, 20.093], [-33.396, 9.084, 20.093], [-36.164, 9.084, 20.093], [-20.937, 8.164, 22.401], [-23.706, 8.164, 22.401], [-26.474, 8.164, 22.401], [-29.243, 8.164, 22.401], [-32.011, 8.164, 22.401], [-34.78, 8.164, 22.401], [-37.548, 8.164, 22.401], [-19.553, 5.558, 22.401], [-22.321, 5.558, 22.401], [-25.09, 5.558, 22.401], [-27.858, 5.558, 22.401], [-30.627, 5.558, 22.401], [-33.396, 5.558, 22.401], [-36.164, 5.558, 22.401]]}, "notes_on_the_results": {"warnings": ["The ceramic's highest atom, from which the height is taken, is one N that stands 0.26 Å higher than the top of the bare face. It needn't have risen alone.", "By PET-MAD's energies of known phases, these two would react, by 0.43 eV an atom. This is their contact before any new phase has grown."]}, "run_times": ["search of a film's placings with PET-MAD (136 atoms): 112 s on 16 vCPUs (AMD EPYC).", "r²SCAN+rVV10 relaxation of a slab, 5 runs (56 to 136 atoms): 36 to 472 s each on 16 vCPUs (AMD EPYC, Intel Xeon).", "r²SCAN+rVV10 levels of a slab (136 atoms): 71 s on 16 vCPUs (AMD EPYC)."]}